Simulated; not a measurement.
{"formula": "Na4TlRh3O8", "space_group": "R-3m", "property": "refractive index and optical absorption", "method": {"name": "r²SCAN by independent particles, moved to HSE06's gap, without excitons, local fields, phonons or spin–orbit coupling", "program": "dft", "known_error": "In our tests on 54 crystals with direct gaps over 1.2 eV, it missed the refractive index measured below the gap by 3% on average, while Abbe numbers were about a quarter too high, and absorption near the edge was often only half the measured."}, "notes": ["If p, d or f levels of Tl form a band edge, spin–orbit coupling mixes them, which can brighten a weak or forbidden transition, though not one that parity forbids, and can shrink the spread between polarisations.", "If this gap lies between the filled and the empty d levels of Rh, excitations within that shell can absorb light far below it.", "The onsets share the error of HSE06's gap. In our tests on 13 compounds of Ru, Rh or Os without moments, to which it gave under 2.3 eV, HSE06's gap was always wider than the measured one, by 0.35 eV on average.", "Coordinates of k are in the reciprocal axes of the conventional cell.", "The remaining notes are on the crystal's structure and ground state.", "In our tests on compounds of Rh, Ir, Pd, Pt or Au with oxygen or a halogen, the gap in r²SCAN was typically 30 to 50% narrower than HSE06's, which may itself be too wide."], "values": {"refractive_index_at_long_wavelengths": 2.27, "electronic_permittivity": 5.15, "refractive_index_at_589_nm": 2.38, "refractive_index_at_589_nm_by_polarisation": {"across c": 2.51, "along c": 2.1}, "birefringence_at_long_wavelengths": 0.333, "birefringence_at_589_nm": 0.402, "abbe_number": 14, "onset_of_direct_absorption_at_1_per_μm_eV": 3.32, "onset_above_band_gap_eV": 0.39, "onset_of_direct_absorption_at_10_per_μm_eV": 3.58, "direct_absorption_at_589_nm_per_μm": 0, "efficiency_of_an_ideal_solar_cell_0.5_μm_thick_by_direct_absorption_percent": 2.1}, "structure": {"cell": {"a": 6.369, "c": 15.605}, "sites": [["Na", "3a", 0, 0, 0], ["Na", "9e", 0.5, 0, 0], ["Tl", "3b", 0, 0, 0.5], ["Rh", "9d", 0.5, 0, 0.5], ["O", "6c", 0, 0, 0.2318], ["O", "18h", 0.1541, 0.8459, 0.097]], "relaxed_in": "r²SCAN", "starting_structure": "a calculated one from the Alexandria database"}, "ground_state": {"method": "r²SCAN", "program": "dft", "energy_above_hull_meV_per_atom": 25, "magnetic_order": "none"}, "notes_on_the_results": {"notes": ["Every transition is moved up by 1.47 eV, which makes the least direct gap 3.10 eV, as in HSE06. The band gap in HSE06 is 2.94 eV, and without phonons nothing is absorbed between the two.", "The transition across r²SCAN's least direct gap, at the zone-boundary point k = (0, 0.5, 1), is forbidden or nearly so: its Kane energy 2|p|²/m is under 0.01 eV. The first transition at that point whose mean Kane energy is 1 eV or more lies 2.54 eV higher.", "Some polarisation reaches 1 per μm at 3.31 eV, and at 3.41 eV all of them do, a spread of 0.11 eV. By axis, it is first reached at 3.31 eV across c and 3.41 eV along c.", "Up to 10 eV, the mean ε₂, smoothed, has peaks of 5.9 at 4.5 eV, 6.1 at 6.1 eV and 9.9 at 7.2 eV.", "Sunlight (AM1.5G) offers 2.2 mA/cm² above the band gap of 2.94 eV, of which a film 500 nm thick on a mirror, with no reflection at its front, absorbs 0.9. With only the radiative loss of a perfect absorber with that gap, a film's efficiency would be 2.1%."]}, "run_times": {"this_property": ["HSE06 single point (16 atoms, 4×4×4 k-mesh): 24 s on 16 vCPUs (AMD EPYC).", "r²SCAN single point with independent-particle optics, 2 runs (16 atoms, 108 k-points): 15 s (1 k-point for the optics, 38 empty bands) and 11 min (58 empty bands) on 4 vCPUs (Intel Xeon).", "Together these used 51 vCPU-minutes."]}}